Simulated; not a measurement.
{"formula": "La3GdO4Br4", "space_group": "P4mm", "property": "magnetic ordering temperature, exchange couplings and magnons", "method": {"name": "r²SCAN fit to collinear orders' energies, with a classical Monte Carlo", "program": "The DFT code and UppASD 6.0.2", "known_error": "Our tests had too few crystals with such spins to give its error."}, "notes": ["The couplings are from the energies of collinear orders, with the relaxed crystal held. 10 runs were made, in cells of up to 24 atoms. The k-meshes have 16 to 32 points.", "The Curie–Weiss temperature is much rougher than an ordering temperature, and can have the wrong sign where couplings compete.", "A coupling's neighbours are the number of such pairs that an atom of its first site has, on average.", "With the same couplings, quantum spins S would have mean-field and Curie–Weiss temperatures (S + 1)/S times as large as these classical ones.", "The model leaves out the spins' dipolar energy, which matters where they order at a few kelvin.", "The remaining notes are on the crystal's structure and ground state.", "The gap in r²SCAN is typically 20 to 30% too narrow, by our tests.", "r²SCAN can choose the wrong magnetic order, or give one to a crystal that really has none."], "caution": "Some of these results are doubtful; see the notes after them.", "structure": {"cell": {"a": 4.063, "c": 15.961}, "sites": [["La", "1a", 0, 0, 0], ["La", "1a", 0, 0, 0.4912], ["La", "1b", 0.5, 0.5, 0.6459], ["Gd", "1b", 0.5, 0.5, 0.1456], ["O", "2c", 0.5, 0, 0.0772], ["O", "2c", 0.5, 0, 0.5691], ["Br", "1a", 0, 0, 0.2439], ["Br", "1a", 0, 0, 0.7467], ["Br", "1b", 0.5, 0.5, 0.3932], ["Br", "1b", 0.5, 0.5, 0.9015]], "relaxed_in": "r²SCAN", "starting_structure": "a calculated one from the Materials Project"}, "values": {"neel_temperature_K": 1.6, "mean_field_temperature_K": 4.1, "curie_weiss_temperature_K": -5.0, "model_keeps_the_order": true, "magnon_bandwidth_meV": 0.3, "fastest_magnon_speed_km_per_s": 0.13, "mean_spins_with_what_they_induce_μB": {"Gd": 7.0}, "chief_couplings": [{"pair": "Gd–Gd", "distance_Å": 4.06, "neighbours": 4, "spins": "opposed", "J_meV": -0.29}, {"pair": "Gd–Gd", "distance_Å": 5.75, "neighbours": 4, "spins": "parallel", "J_meV": -0.03}]}, "ground_state": {"method": "r²SCAN", "program": "dft", "energy_above_hull_meV_per_atom": 13, "magnetic_order": "antiferromagnetic"}, "notes_on_the_results": {"notes": ["They are fitted to E = −Σ J e·e over pairs of unit vectors, so a positive J favours parallel spins. There are 3 couplings, out to 16.0 Å, which take in those of longer bonds. Of the couplings, 1 is too small to tell from none, and taken as none. The fit has no separate term for one bond within that reach, at 8.13 Å, so its coupling is either missing or taken in by others. The fit misses the energies by 0.00 meV per spin, where those energies span 1.2 meV per spin.", "All of one atom's couplings add up to: Gd +1.06 meV. In such a sum each counts as positive where it favours this order. In the model, parallel spins lie 1.2 meV per spin above this order, with the structure held.", "In the model this order is stable against every small turn, so no spiral, canting or other order lies lower.", "In one direction its order has next to no stiffness, since its layers or chains are hardly coupled or since couplings cancel, and a lone layer or chain of such spins never quite orders. So the Monte Carlo's figure is only an estimate: the temperature at which the order spreads across the finite sample that was simulated, or across one of its layers. Whether and where the real crystal orders would depend on its anisotropy and on quantum fluctuations, which are left out.", "The magnons are from linear spin-wave theory without anisotropy. The long waves' speed in the slowest direction couldn't be settled."]}, "run_times": {"this_property": ["r²SCAN single point, 10 runs (24 atoms, spin-polarised): from 30 s (16 k-points) to 45 s (18 k-points) on 4 vCPUs (Intel Xeon), summing to 6.3 min.", "UppASD, classical Heisenberg Monte Carlo temperature scan with the model's ground state and spin waves (2 spins and 8 couplings per cell, supercells of some thousands of spins): 34 s on 16 vCPUs (AMD EPYC).", "Together these used 34 vCPU-minutes."]}}